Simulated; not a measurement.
{"fragment": "SiBr2CH3", "formula": "SiCH3Br2", "face": "tetragonal WSi₂(112)", "about": "Part of a network of reactions for the thermal atomic layer deposition of WSi2 on itself. The slab was cut from the crystal at rev-vdW-DF2's lattice (a = 3.226, c = 7.858 Å), and is 8.4 Å thick, with its lowest 57% of atoms held and Si outermost. In rev-vdW-DF2 it had the lowest surface energy of 19 endings of 9 low-index faces that aren't polar, each in its smallest cell, at chemical potentials midway between those of the film's equilibria with its two neighbouring solids. In rev-vdW-DF2's tests of this slab with Cl, CO and an adatom, a finer k-mesh than the energies' moved an energy of adsorption by up to 0.005 eV (0.3%), a wider cell (where the site was the same) by 0.04 eV (2.4%), and more held layers by 0.09 eV (5.5%), where the percentages are of those energies' mean size. Its outer atoms shift off their symmetric places, in patterns that lie within 0.02 eV a cell of one another. The film is taken to be this form of the crystal, though it may grow in another, or be amorphous.", "method": "Plane-wave PAW DFT. rev-vdW-DF2 made the structures and vibrations, from starts that learned potentials proposed, and r²SCAN+rVV10, optB88-vdW and RPBE are single points on those structures. optB88-vdW is close kin to rev-vdW-DF2, so their agreement shows little, and RPBE has no dispersion, so it binds large fragments too weakly. A star marks what is adsorbed. Each fragment is alone in its cell on a clean face, where a film that grows is crowded and rough. Energies are electronic, with no zero-point energy unless they say so. The slab is W24Si60, with its lowest 48 atoms held, in a cell of 1.24 nm² by 25 Å, with a dipole correction. Its k-mesh is 2×2 shifted for structures and 3×3 for energies, which are extrapolated from a Gaussian smearing of 0.2 eV. Each energy had a search for lower electronic states. rev-vdW-DF2's also tested for a magnet, and the other methods have spin only where it found one. Free molecules and solids were relaxed in rev-vdW-DF2 too, in cells and meshes of their own, and each method has one cutoff for them and the slab. Atoms count as bonded within 1.22 times the sum of their covalent radii plus 0.1 Å, and hollows of different stacking aren't told apart. Wavenumbers are with the slab held still, so by the reduced mass the stretch of a bond to one of its atoms is too low, by up to about half where that atom is much the lighter.", "search": "The learned potential PET-MAD relaxed 112 starts, which were made by docking it at random sites. It then tried 64 changes to the lowest. Another learned potential relaxed 144 more starts. DFT relaxed 5 of the proposed structures.", "known_errors": ["Against 9 binding energies of H, O and small molecules on Ru, Rh and Ir, derived from measurements, the mean absolute error was 0.33 eV (29% of the mean size) in rev-vdW-DF2, 0.49 (43%) in r²SCAN+rVV10, 0.33 (29%) in optB88-vdW and 0.29 (25%) in RPBE. In rev-vdW-DF2, all of them were too strong. RPBE's error is mostly that of NH₃ and two alkanes, which it binds too weakly or not at all. In rev-vdW-DF2, 7 differences between them of over 0.2 eV (0.61 on average) were 25% off, and 100% had the right sign. So rev-vdW-DF2 missed our pass mark (0.2 eV and 25%, with differences under 50% off and 85% right in sign). Trends between faces are barely tested. No measured case had a halogen, a precursor or a large ligand, or was on Mo or a compound.", "A random 75 early fragments were searched again, about three times as hard and from another seed. In rev-vdW-DF2 that found a state over 0.1 eV lower (3% of a mean formation energy) in 6 of them, by at most 0.8 eV. The larger ones among them had had about 50 to 65 starts on PET-MAD, where later ones have 112."], "first_starts_that_became_something_else_on_PET-MAD": {"SiBrCH3* + Br*": 33, "CH3* + SiBr2*": 1}, "formation_energy_eV": {"reaction": "CH4(g) + SiH4(g) + 2 HBr(g) → SiBr2CH3* + 3.5 H2(g)", "rev-vdW-DF2": -2.67, "r²SCAN+rVV10": -2.8, "optB88-vdW": -2.8, "RPBE": -1.68, "range": "1.12 eV, 45% of their mean size (0.13 eV without RPBE)", "signs": "agree"}, "in_rev-vdW-DF2": {"bonded": "Si to 1 Si", "bonds_to_the_slab_Å": {"Si5–Si(s)": [2.34]}, "own_bonds_Å": {"C1–H2": 1.1, "C1–H3": 1.1, "C1–H4": 1.1, "C1–Si5": 1.87, "Si5–Br6": 2.26, "Si5–Br7": 2.26}, "bader_charge_e": -0.14, "bader_charges_e": {"C1": -0.73, "H2": 0.04, "H3": 0.03, "H4": 0.03, "Si5": 1.81, "Br6": -0.67, "Br7": -0.67}, "work_function_eV": {"clean": 4.63, "with_it": 4.7}, "largest_move_of_a_slab_atom_Å": 0.07, "wavenumbers_cm-1": "14 20 21 63 66 116 139 162 165 258 386 405 696 769 774 1229 1390 1393 2942 3022 3035", "poses_and_their_eV_above_it_on_the_structures_mesh": [["Si to 1 Si", 0.0], ["Si to 1 Si", 0.03]], "structure_Å": "C1 0.00 0.00 3.33; H2 0.10 0.13 4.41; H3 -1.06 0.10 3.05; H4 0.34 -1.01 3.05; Si5 1.01 1.27 2.41; Br6 0.30 3.33 3.01; Br7 3.17 1.06 3.03; Si(s) 1.01 1.20 0.07"}, "doubts": ["Some of these results are doubtful; see the notes after them."], "notes_on_the_results": {"doubts": ["In DFT 1 of its 5 starts didn't stay whole, and the lowest of those became SiBrCH3* + Br*, so this minimum may be a high and short-lived one, whose energy is no guide to how strongly the face binds it."]}, "run_times": ["a search for a fragment's poses with the learned potential PET-MAD (91 atoms): 369 s on 16 vCPUs (AMD EPYC).", "relaxations with a learned potential, and not DFT (91 atoms): 16 s on one shared H100.", "rev-vdW-DF2 relaxation of a slab, 6 runs (84 to 91 atoms): 26 to 380 s each on 16 vCPUs (AMD EPYC, Intel Xeon).", "rev-vdW-DF2 single point on a slab, with a search for lower electronic states, 3 runs (84 to 91 atoms): 16 to 669 s each on 16 vCPUs (AMD EPYC, Intel Xeon).", "r²SCAN+rVV10 single point on a slab, with a search for lower electronic states, 2 runs (84 to 91 atoms): 82 to 315 s each on 16 vCPUs (AMD EPYC, Intel Xeon).", "optB88-vdW single point on a slab, with a search for lower electronic states, 2 runs (84 to 91 atoms): 29 to 93 s each on 16 vCPUs (AMD EPYC, Intel Xeon).", "RPBE single point on a slab, with a search for lower electronic states, 2 runs (84 to 91 atoms): 19 to 93 s each on 16 vCPUs (AMD EPYC, Intel Xeon).", "rev-vdW-DF2 force constants of an adsorbate by finite differences in the DFT code, 2 runs (91 atoms): 444 to 545 s each on 16 vCPUs (AMD EPYC, Intel Xeon)."]}